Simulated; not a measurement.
{"formula": "Ba4CoI2O12", "space_group": "R-3m", "property": "Bader charges", "method": {"name": "r²SCAN, with Bader's analysis of the density", "program": "our DFT code", "known_error": "In our tests on over 100 crystals, our DFT code's and VASP's mean charges of an element differed by 0.01 e in the median, and by about 0.3 e at most, in perchlorates, where our DFT code's match a calculation with all the electrons."}, "notes": ["A Bader charge is not an oxidation state: in a salt it's usually smaller, and in an alloy it also counts how the atoms share the space.", "Our own script averages the atoms' charges, and gives any maximum of the density on a bond between two like atoms of a non-metal or metalloid to those atoms.", "The values leave out spin–orbit coupling.", "The remaining notes are on the crystal's structure and ground state.", "r²SCAN can choose the wrong magnetic order, or give one to a crystal that really has none."], "caution": "The crystal's structure or ground state is in some doubt; see the notes after the results.", "structure": {"cell": {"a": 5.737, "c": 28.272}, "sites": [["Ba", "6c", 0, 0, 0.1336], ["Ba", "6c", 0, 0, 0.2906], ["Co", "3a", 0, 0, 0], ["I", "6c", 0, 0, 0.417], ["O", "18h", 0.1572, 0.8428, 0.6236], ["O", "18h", 0.1578, 0.8422, 0.4521]], "relaxed_in": "r²SCAN", "starting_structure": "a calculated one from the Open Quantum Materials Database"}, "values": {"mean_charges_e": {"Ba": 1.63, "Co": 1.45, "I": 3.56, "O": -1.26}, "mean_basin_volumes_Å3": {"Ba": 21.7, "Co": 9.3, "I": 8.4, "O": 13.0}}, "ground_state": {"method": "r²SCAN", "program": "our DFT code", "energy_above_hull_meV_per_atom": 48, "magnetic_order": "antiferromagnetic"}, "notes_on_the_results": {"notes": ["The remaining notes are on the crystal's structure and ground state.", "Without a U, the gap in r²SCAN of a compound with moments on an open d shell can be several times too narrow."]}, "run_times": {"this_property": ["Our DFT code, r²SCAN single point with Bader charges (38 atoms, 100 k-points, spin-polarised): 4.7 min on 16 vCPUs (Intel Xeon)."]}}